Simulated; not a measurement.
{"formula": "Cs4RbReO6", "space_group": "C2/m", "property": "relaxed structure and formation energy", "method": {"name": "r²SCAN", "program": "dft", "known_error": "On oxides and halides in our tests, it missed measured formation enthalpies by 0.07 eV per atom and volumes by 1% on average. Its competing phases and elements may have used any of our builds. Put on one zero, their energies agreed within 0.13 meV per atom in nine of ten, but about one magnetic run in fifty ended in another state."}, "notes": ["A learned potential took the relaxation's first steps, and DFT finished it. No distortion of lower symmetry was looked for, except any that an order of spins or orbitals brings, so the crystal may be unstable against one.", "The values with spin–orbit coupling rest on a further run, with no atom moved. All the others leave it out.", "The hull is built from a list of measured and predicted phases of these elements, in the same method. Most of those were relaxed by a learned potential and then loosely by DFT, which in a few left the potential's cell as it was.", "In our tests the cohesive energies of 22 transition metals missed by 0.4 eV per atom on average, and a compound carries its elements' errors in proportion.", "A label such as Cs1 counts that element's sites, in the structure's order.", "The formation energy is relative to bcc Cs, bcc Rb, hcp Re and O₂ molecules.", "Our list of phases has no other structure of this formula, so none was compared.", "The gap in r²SCAN is typically 20 to 30% too narrow, by our tests."], "structure": {"cell": {"a": 6.897, "b": 12.053, "c": 6.65, "beta": 111.91}, "sites": [["Cs", "4g", 0, 0.3353, 0], ["Cs", "4h", 0, 0.1669, 0.5], ["Rb", "2a", 0, 0, 0], ["Re", "2d", 0, 0.5, 0.5], ["O", "4i", 0.337, 0, 0.6764], ["O", "8j", 0.1758, 0.3892, 0.6801]], "relaxed_in": "r²SCAN", "before_relaxation": {"source": "a calculated one from the Open Quantum Materials Database", "space_group": "C2/m", "cell": {"a": 6.846, "b": 12.077, "c": 6.626, "beta": 110.95}, "sites": [["Cs", "4g", 0, 0.3352, 0], ["Cs", "4h", 0, 0.1671, 0.5], ["Rb", "2a", 0, 0, 0], ["Re", "2d", 0, 0.5, 0.5], ["O", "4i", 0.3321, 0, 0.6803], ["O", "8j", 0.1775, 0.3882, 0.6812]]}}, "values": {"formation_energy_eV_per_atom": -1.764, "energy_above_hull_meV_per_atom": 5, "cohesive_energy_eV_per_atom": 4.1, "band_gap_eV": 2.64, "gap_is_direct": false, "least_direct_gap_eV": 2.72, "density_g_per_cm3": 5.82, "volume_Å3_per_atom": 21.37, "magnetic_order": "none", "formation_energy_with_spin_orbit_eV_per_atom": -1.758, "band_gap_with_spin_orbit_eV": 2.6, "least_direct_gap_with_spin_orbit_eV": 2.68, "dimensions_of_bonding": 3, "is_polar": false, "nearest_neighbours_Å": {"Re–O": 1.9, "Rb–O": 2.79, "Cs–O": 2.83}, "neighbours": {"Cs1": "6 O (2 at 2.83, 2 at 2.89 and 2 at 3.65 Å) [4 more O at 4.27 to 4.35 Å]", "Cs2": "6 O (2 at 2.97, 2 at 2.98 and 2 at 3.00 Å)", "Rb": "6 O (4 at 2.79 and 2 at 3.71 Å) [4 more O at 4.22 to 4.27 Å]", "Re": "6 O at 1.90 Å [ReO₆ octahedron]", "O1": "1 Re at 1.90 Å, 4 Cs (2 at 2.83 and 2 at 2.97 Å) and 1 Rb at 3.71 Å", "O2": "1 Re at 1.90 Å, 1 Rb at 2.79 Å and 4 Cs (3 at 2.89 to 3.00 and 1 at 3.65 Å)"}, "shortest_distances_of_other_pairs_Å": {"Rb–Re": 3.79, "Cs–Cs": 3.79, "Cs–Re": 3.87, "Cs–Rb": 3.89}, "lowest_mixture_of_other_formulas": [{"formula": "Cs5ReO6", "space_group": "C2/m", "share_of_atoms": 0.667, "formation_energy_eV_per_atom": -1.765, "structure_is_by_analogy": true}, {"formula": "Cs2Rb3ReO6", "space_group": "C2/m", "share_of_atoms": 0.333, "formation_energy_eV_per_atom": -1.774, "structure_is_from": "OQMD"}], "energy_above_that_mixture_meV_per_atom": 5}, "notes_on_the_results": {"notes": ["No moments survive from a start with parallel spins.", "The band gap is indirect, from a point near k = (0.14, 0.03, 0.29) to the zone-boundary point k = (0, 1, 0). The least direct gap lies at Γ. Here k is in the reciprocal axes of the conventional cell."]}, "run_times": {"relaxation_and_ground_state": ["The learned potential PET-MAD, first guess at the structure, which DFT may not use (12 atoms): 11 s on 4 vCPUs (AMD EPYC).", "r²SCAN single point, 3 runs (12 atoms): from 11 s (3×3×3 k-mesh) to 23 s (180 k-points) on 4 vCPUs (Intel Xeon), summing to 50 s.", "r²SCAN relaxation (12 atoms, 36 k-points, 4 steps): 16 s on 4 vCPUs (Intel Xeon).", "r²SCAN single point with band energies (12 atoms, 36 k-points, bands at 98 k-points): 10 s on 16 vCPUs (Intel Xeon).", "r²SCAN single point with band energies, 2 runs (12 atoms, 36 k-points): 18 s (bands at 33 k-points) and 18 s (bands at 17 k-points) on 4 vCPUs (Intel Xeon).", "r²SCAN+SOC single point with band energies (12 atoms, 3×3×3 k-mesh, bands at 10 k-points): 9 s on 16 vCPUs (Intel Xeon).", "Together these used 13 vCPU-minutes."]}}